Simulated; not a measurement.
{"formula": "Nd3CuSnS7", "space_group": "P6_3", "property": "Raman spectrum", "method": {"name": "harmonic modes at Γ, from force constants, Born charges and Raman tensors by perturbation theory in r²SCAN, with Placzek's formula for a powder's areas at 532 nm and 300 K, off resonance", "program": "Our DFT code, with our own scripts for the modes, their symmetries and their areas", "known_error": "In our tests on 40 insulators, half of 110 measured Raman lines were met within 1.4%, and nine in ten within 7%; the line of largest area was the one that is measured strongest in 8 of 10 crystals (whose spectra we took from memory), and no efficiency was set against a measured one."}, "notes": ["Strongest means of largest area. Widths aren't calculated, and a narrow line may stand taller.", "Only a few kinds of bond are examined in naming a mode's motion, so it may also stretch others.", "Copper's filled 3d levels lie too high in r²SCAN, which often makes the gap far too narrow, so the electrons' response may be several times too large.", "Our tests of these vibrations against measurement had no crystal with a partly filled 4f shell in the core.", "Stability away from Γ wasn't calculated.", "The values leave out spin–orbit coupling.", "The remaining notes are on the crystal's structure and ground state.", "Nd is calculated as trivalent, with its 4f electrons held in the core, so their moment and levels are left out. Its PAW file is pslibrary's, regenerated with an added f projector that was set by agreement with VASP.", "r²SCAN puts Cu's and Ag's filled d levels too high, so such a compound's gap is typically 0.6 to 1.1 eV too narrow, and can close.", "The ground state's values with spin–orbit coupling are our DFT code's without it, plus the changes that VASP finds in r²SCAN, since our DFT code can't add it with our PAW files that hold 4f electrons in the core."], "caution": "Some of these results are doubtful; see the notes after them.", "structure": {"cell": {"a": 10.079, "c": 6.232}, "sites": [["Nd", "6c", 0.144, 0.3589, 0], ["Cu", "2a", 0, 0, 0.0827], ["Sn", "2b", "1/3", "2/3", 0.4294], ["S", "2b", "1/3", "2/3", 0.8096], ["S", "6c", 0.0875, 0.568, 0.26], ["S", "6c", 0.1054, 0.2545, 0.5607]], "relaxed_in": "r²SCAN", "starting_structure": "a calculated one from the Materials Project"}, "values": {"lines_allowed_by_symmetry": 34, "strongest_line_cm-1": 345, "strongest_line_percent_of_area": 46, "strongest_line_efficiency_1e-9_per_cm_per_sr": 2600, "total_efficiency_1e-9_per_cm_per_sr": 5700, "lines": [{"frequency_cm-1": 44, "symmetry": "A", "area_percent_of_strongest": null, "kinetic_energy_and_motion": "Nd 84%"}, {"frequency_cm-1": 72, "symmetry": "E2", "area_percent_of_strongest": "<1", "kinetic_energy_and_motion": "Nd 51%, Sn 28%, S 18%"}, {"frequency_cm-1": 73, "symmetry": "A", "area_percent_of_strongest": 4, "kinetic_energy_and_motion": "Cu 81%"}, {"frequency_cm-1": 75, "symmetry": "E1", "area_percent_of_strongest": "<1", "kinetic_energy_and_motion": "Nd 73%, Sn 16%"}, {"frequency_cm-1": 79, "symmetry": "E2", "area_percent_of_strongest": "<1", "kinetic_energy_and_motion": "Nd 62%, Sn 25%"}, {"frequency_cm-1": 89, "symmetry": "E1", "area_percent_of_strongest": "<1", "kinetic_energy_and_motion": "Sn 43%, Nd 34%, S 18%"}, {"frequency_cm-1": 96, "symmetry": "E2", "area_percent_of_strongest": 1, "kinetic_energy_and_motion": "Nd 79%"}, {"frequency_cm-1": 104, "symmetry": "E2", "area_percent_of_strongest": "<1", "kinetic_energy_and_motion": "Nd 50%, S 25%, Cu 20%"}, {"frequency_cm-1": 107, "symmetry": "E1", "area_percent_of_strongest": 1, "kinetic_energy_and_motion": "Nd 60%, Cu 25%"}, {"frequency_cm-1": 115, "symmetry": "E2", "area_percent_of_strongest": "<1", "kinetic_energy_and_motion": "Cu 40%, S 28%, Nd 28%"}, {"frequency_cm-1": 118, "symmetry": "A", "area_percent_of_strongest": 3, "kinetic_energy_and_motion": "Sn 48%, Nd 27%, S 25%"}, {"frequency_cm-1": 122, "symmetry": "E1", "area_percent_of_strongest": 11, "kinetic_energy_and_motion": "Nd 49%, S 26%, Cu 24%"}, {"frequency_cm-1": 156, "symmetry": "A", "area_percent_of_strongest": 10, "kinetic_energy_and_motion": "Nd 86%"}, {"frequency_cm-1": 175, "symmetry": "E1", "area_percent_of_strongest": 11, "kinetic_energy_and_motion": "S 84%"}, {"frequency_cm-1": 177, "symmetry": "A", "area_percent_of_strongest": 5, "kinetic_energy_and_motion": "S 71%, Nd 20%"}, {"frequency_cm-1": 182, "symmetry": "E2", "area_percent_of_strongest": 2, "kinetic_energy_and_motion": "S 84%"}, {"frequency_cm-1": 185, "symmetry": "A", "area_percent_of_strongest": 2, "kinetic_energy_and_motion": "S 85%"}, {"frequency_cm-1": 195, "symmetry": "E1", "area_percent_of_strongest": 8, "kinetic_energy_and_motion": "S 92%"}, {"frequency_cm-1": 203, "symmetry": "E2", "area_percent_of_strongest": 5, "kinetic_energy_and_motion": "S 97%"}, {"frequency_cm-1": 206, "symmetry": "E1", "area_percent_of_strongest": 13, "kinetic_energy_and_motion": "S 91%"}, {"frequency_cm-1": 212, "symmetry": "E2", "area_percent_of_strongest": "<1", "kinetic_energy_and_motion": "S 92%"}, {"frequency_cm-1": 214, "symmetry": "A", "area_percent_of_strongest": 4, "kinetic_energy_and_motion": "S 87%"}, {"frequency_cm-1": 225, "symmetry": "E1", "area_percent_of_strongest": 5, "kinetic_energy_and_motion": "S 87%"}, {"frequency_cm-1": 230, "symmetry": "E2", "area_percent_of_strongest": 7, "kinetic_energy_and_motion": "S 91%"}, {"frequency_cm-1": 248, "symmetry": "A", "area_percent_of_strongest": "<1", "kinetic_energy_and_motion": "S 91%"}, {"frequency_cm-1": 275, "symmetry": "E2", "area_percent_of_strongest": 1, "kinetic_energy_and_motion": "S 90%"}, {"frequency_cm-1": 287, "symmetry": "E1", "area_percent_of_strongest": "<1", "kinetic_energy_and_motion": "S 96%"}, {"frequency_cm-1": 304, "symmetry": "A", "area_percent_of_strongest": 2, "kinetic_energy_and_motion": "S 99%; stretches Cu–S"}, {"frequency_cm-1": 311, "symmetry": "E1", "area_percent_of_strongest": "<1", "kinetic_energy_and_motion": "S 74%, Cu 25%; stretches Cu–S"}, {"frequency_cm-1": 312, "symmetry": "E2", "area_percent_of_strongest": 2, "kinetic_energy_and_motion": "S 77%, Cu 22%; stretches Cu–S"}, {"frequency_cm-1": 345, "symmetry": "A", "area_percent_of_strongest": 100, "kinetic_energy_and_motion": "S 100%; stretches Sn–S"}, {"frequency_cm-1": 350, "symmetry": "E1", "area_percent_of_strongest": 7, "kinetic_energy_and_motion": "S 83%, Sn 17%; stretches Sn–S"}, {"frequency_cm-1": 358, "symmetry": "E2", "area_percent_of_strongest": 5, "kinetic_energy_and_motion": "S 80%, Sn 18%; stretches Sn–S"}, {"frequency_cm-1": 384, "symmetry": "A", "area_percent_of_strongest": 6, "kinetic_energy_and_motion": "S 81%, Sn 19%; stretches Sn–S"}], "optical_modes_by_where_symmetry_allows_them": {"Raman": "12E2", "Raman and infrared": "11A + 11E1", "neither Raman nor infrared": "12B"}, "mean_electronic_permittivity": 7.03}, "ground_state": {"method": "r²SCAN", "program": "our DFT code", "energy_above_hull_meV_per_atom": 0, "magnetic_order_without_4f_moments": "none"}, "notes_on_the_results": {"notes": ["Its lines under 50 cm⁻¹ aren't counted among the strongest, in the shares or in the efficiencies. They lie close to the laser's own line, and their areas go nearly as the inverse square of an unsure frequency. As calculated, and in percent of the strongest line above 50 cm⁻¹, the area is 2 at 44 cm⁻¹.", "In the vibration at 345 cm⁻¹, with the largest move of an atom taken as 0.1 Å, the first-order changes of length include +0.09 to +0.10 Å for Sn–S (2.37 to 2.40 Å long) and −0.05 to +0.01 Å for Nd–S (2.80 to 3.15 Å long, and changing most at 3.15).", "For the three strongest lines above 50 cm⁻¹, the sites with at least 15% of the kinetic energy are: S2 (75%) and S1 (24%) in the A line at 345 cm⁻¹; S1 (81%) in the E1 line at 206 cm⁻¹; S3 (74%) in the E1 line at 175 cm⁻¹. An element's sites are numbered in the structure's order.", "With a least direct gap of only 2.03 eV in r²SCAN, the Raman strengths are rough, and in our test a gap of 1.2 eV gave ZnO the wrong strongest line. They grow fast as a gap narrows, so any error in the gap shows in them, and a laser of 2.33 eV that is near the real gap, or above it, gives other strengths, by resonance.", "Polar modes are given at their transverse frequencies, with only the Raman area that is scattered within about 15 cm⁻¹ of those. Their longitudinal and oblique waves scatter at other frequencies, up to 394 cm⁻¹, and are left out of the lines, the total and the shares."]}, "run_times": {"this_property": ["Our DFT code, r²SCAN DFPT Γ-point phonons, permittivity and Born charges with their ground state (24 atoms, 45 k-points, 96-point k-mesh for the field's response in a reduced basis): 21 min on 16 vCPUs (AMD EPYC).", "Our DFT code, r²SCAN DFPT Raman tensors and χ⁽²⁾ with their ground state (24 atoms, 36 k-points, 288-point k-mesh for the field's response in a reduced basis): 96 min on 32 vCPUs (Intel Xeon).", "Together these used 57 vCPU-hours."]}}